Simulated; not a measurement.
{"formula": "LaAsO4", "space_group": "P2_1/c", "property": "spin–orbit splittings at the band edges", "method": {"name": "r²SCAN with spin–orbit coupling", "program": "dft", "known_error": "In our tests on 11 semiconductors with no atom heavier than tellurium, r²SCAN's split-off energies were typically 5% under the measured ones (in Carrier and Wei, arXiv:cond-mat/0403409), while its gaps are usually too narrow, and its spin splittings have had only one test against measurement (Sakano et al., arXiv:1205.3005)."}, "notes": ["The bands, and so the gap, were made self-consistent with spin–orbit coupling, with no atom moved.", "The crystal has an inversion, which with time reversal keeps every level twofold, so no band's spins are split.", "Coordinates of k are in the reciprocal axes of the conventional cell.", "The remaining notes are on the crystal's structure and ground state.", "The gap in r²SCAN is typically 20 to 30% too narrow, by our tests."], "structure": {"cell": {"a": 6.777, "b": 7.234, "c": 8.448, "beta": 126.32}, "sites": [["La", "4e", 0.1829, 0.1544, 0.2823], ["As", "4e", 0.3094, 0.6632, 0.1958], ["O", "4e", 0.1067, 0.6597, 0.6103], ["O", "4e", 0.1791, 0.0019, 0.7471], ["O", "4e", 0.3416, 0.6086, 0.0174], ["O", "4e", 0.3986, 0.2142, 0.1195]], "relaxed_in": "r²SCAN", "starting_structure": "a calculated one from the Materials Project"}, "values": {"r²SCAN_gap_without_the_coupling_eV": 5.14, "r²SCAN_gap_with_the_coupling_eV": 5.14, "valence_top_at": "zone-boundary point k = (0.5, 0, 0)", "conduction_bottom_at": "Γ", "valence_spin_splitting_meV": 0, "valence_spin_splitting_coefficient_α_eV_Å": 0, "conduction_spin_splitting_meV": 0, "conduction_spin_splitting_coefficient_α_eV_Å": 0}, "ground_state": {"method": "r²SCAN", "program": "dft", "energy_above_hull_meV_per_atom": 0, "magnetic_order": "none"}, "notes_on_the_results": {"notes": ["Without the coupling, neither edge is a threefold level that lies clear of the other bands, so no split-off energy is given."]}, "run_times": {"this_property": ["r²SCAN+SOC single point with band energies (24 atoms, 36 k-points, with a search for the band edges over many further k-points): 31 s on 16 vCPUs (AMD EPYC)."]}}